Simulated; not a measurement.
{"formula": "Rb3LaDy2Te6", "space_group": "C2/m", "property": "refractive index and optical absorption", "method": {"name": "r²SCAN+rVV10 by independent particles, moved to HSE06's gap, without excitons, local fields, phonons or spin–orbit coupling", "program": "our DFT code", "known_error": "We have no test with 4f electrons held in the core, and in our tests on 54 other crystals with direct gaps over 1.2 eV, it missed the refractive index measured below the gap by 3% on average."}, "notes": ["If p, d or f levels of Te form a band edge, spin–orbit coupling mixes them, which can brighten a weak or forbidden transition, though not one that parity forbids, and can shrink the spread between polarisations. The 4f electrons of Dy are held in the core, so every transition from or to them is missing, and the real crystal can absorb light below these onsets. r²SCAN+rVV10 misplaces the f levels of La, so the transitions from or to them are unreliable.", "Spin–orbit coupling, which is left out, may lower the onsets.", "The onsets share the error of HSE06's gap. In our tests on six semiconductors with 4f electrons in the core, HSE06's gap was narrower than the measured one, mostly an edge of absorption, by 0.35 eV on average and by up to 0.6.", "Coordinates of k are in the reciprocal axes of the conventional cell.", "The remaining notes are on the crystal's structure and ground state.", "Dy is calculated as trivalent, with its 4f electrons held in the core, so their moment and levels are left out. Its PAW file is pslibrary's, regenerated with an added f projector that was set by agreement with VASP.", "The ground state leaves out spin–orbit coupling, which may narrow its gap.", "The gap in r²SCAN+rVV10 is typically 20 to 30% too narrow, by our tests."], "values": {"refractive_index_at_long_wavelengths": 2.45, "electronic_permittivity": 6.0, "refractive_index_at_589_nm": 2.73, "refractive_index_at_589_nm_by_polarisation": {"perpendicular to the ab plane": 2.55, "along b": 2.81, "along a": 2.82}, "birefringence_at_long_wavelengths": 0.15, "birefringence_at_589_nm": 0.265, "abbe_number": null, "onset_of_direct_absorption_at_1_per_μm_eV": 2.79, "onset_above_band_gap_eV": 0.74, "onset_of_direct_absorption_at_10_per_μm_eV": 2.93, "direct_absorption_at_589_nm_per_μm": 0, "efficiency_of_an_ideal_solar_cell_0.5_μm_thick_by_direct_absorption_percent": 5.2}, "structure": {"cell": {"a": 7.889, "b": 13.666, "c": 8.833, "beta": 107.35}, "sites": [["Rb", "2a", 0, 0, 0], ["Rb", "4g", 0, 0.337, 0], ["La", "2d", 0, 0.5, 0.5], ["Dy", "4h", 0, 0.1672, 0.5], ["Te", "4i", 0.2225, 0, 0.7031], ["Te", "8j", 0.2409, 0.3275, 0.7047]], "relaxed_in": "r²SCAN+rVV10", "starting_structure": "a calculated one from the Alexandria database"}, "ground_state": {"method": "r²SCAN+rVV10", "program": "our DFT code", "energy_above_hull_meV_per_atom": 4, "magnetic_order_without_4f_moments": "none"}, "notes_on_the_results": {"notes": ["Every transition is moved up by 0.39 eV, which makes the least direct gap 2.60 eV, as in HSE06. The band gap in HSE06 is 2.05 eV, and without phonons nothing is absorbed between the two.", "The transition across r²SCAN+rVV10's least direct gap, at a point near k = (0, 0.84, 0), is forbidden or nearly so: its Kane energy 2|p|²/m is under 0.01 eV. The first transition at that point whose mean Kane energy is 1 eV or more lies 0.38 eV higher.", "Some polarisation reaches 1 per μm at 2.79 eV, and at 2.88 eV all of them do, a spread of 0.09 eV. The first polarisation lies at 3° from a and the last nearly perpendicular to the ab plane, 84° apart.", "Up to 10 eV, the mean ε₂, smoothed by 0.1 eV, has peaks of 10 at 3.2 eV and 8.2 at 5.4 eV.", "The mean index rises by 0.3409 from 656 to 486 nm, for an Abbe number of 5.1, which doesn't count, since the crystal absorbs at or near those wavelengths.", "Sunlight (AM1.5G) offers 13.5 mA/cm² above the band gap of 2.05 eV, of which a film 500 nm thick on a mirror, with no reflection at its front, absorbs 3.3 by direct transitions. With only the radiative loss of a perfect absorber with that gap, a film's efficiency would be 5.2%. With so indirect a gap a real film also absorbs with a phonon's help, as silicon does, and could be far more efficient."]}, "run_times": {"this_property": ["Our DFT code, HSE06 single point with band energies (12 atoms, 3×3×3 k-mesh, bands at 8 k-points): 3.1 min on 16 vCPUs (AMD EPYC).", "Our DFT code, r²SCAN+rVV10 single point with independent-particle optics (12 atoms, 36 k-points, 177 bands, k·p interpolation between the k-points): 81 s on 4 vCPUs (Intel Xeon).", "Our DFT code, r²SCAN+rVV10 single point with independent-particle optics (12 atoms, 36 k-points, 1 k-point for the optics, 48 empty bands): 47 s on 4 vCPUs (Intel Xeon).", "Together these used 58 vCPU-minutes."]}}